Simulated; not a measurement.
{"material": "amorphous Ti₅₄Hf₃₇Zr₉ oxide", "family": "amorphous high-κ oxides", "design": {"base": "Ti", "second": "Hf", "second_percent": 37, "third": "Zr", "third_percent": 9, "fourth": null, "fourth_percent": 0, "nitrogen": 0}, "nominal_atomic_percent": {"Hf": 12.33, "O": 66.67, "Ti": 18.0, "Zr": 3.0}, "method": "The learned potential PET-MAD-S 1.6 cooled 6 melts of about 100 atoms (starting temperature 3600 to 4200 K) at 79 to 92 K/ps, with its pressure corrected to DFT's, to 45% of their starting temperature, and then to 300 K in a few ps. r²SCAN+rVV10 then relaxed each glass's atoms and volume at 0 K. Springs kept the hot anions from pairing. So fast a quench leaves more disorder than a real glass has, and the composition may really crystallise or unmix. VASP then calculated the cells in r²SCAN+rVV10 at one k-point, without spin. A cell counts as relaxed if no force is over 0.15 eV/Å. A learned potential proposes how the ions follow a strain or a field, and directions in which it slides are pinned. That can leave one cell's modulus a fifth too high. The moduli are Voigt's averages, an upper bound. Neighbours are counted within 1.32 times the cation's usual distance to its three nearest anions, and their means are over the cations. The mean bond length averages each kind of bond's median. The formation energy is from the elements' crystals and molecules, whose runs had their own cutoff and k-meshes, with no correction. The electrons' responses are plain r²SCAN's. The spectrum is of independent electrons on a finer mesh, with the empty bands raised by HSE06's shift. Tauc's line is fitted where α is 30,000 to 200,000 per cm, and no gap is given where it ends well below the cells' lowest transitions. The index is at 633 nm, from ε∞ in a finite field, with that spectrum's dispersion.", "check_against_measurements": {"summary": "Against measurements on dense films and bulk glasses of oxides and oxynitrides, this method's mean error, and its root-mean-square error in a change, were: density 1% low and 5% (45 cases); Young's modulus 18% low and 21% (29 cases); index 1% high and 3% (34 cases); dielectric constant κ 3% low and 37% (76 cases); Tauc gap 13% low and 23% (31 cases, and 1 with no value). Over amorphous materials of all sorts, they were 1% high and 2% for 50 bond lengths, and 1% high and 13% for 53 coordination numbers. No formation energy or thermal conductivity was compared.", "properties": {"density": {"bar": "met", "least_change_taken_as_resolved": "12%"}, "Young's modulus": {"bar": "missed, with an error in a change of 21% (23% among films), against a bar of 11% and 64% for predicting no change", "least_change_taken_as_resolved": "26%"}, "refractive index": {"bar": "missed, with an error in a change of 4.1% among films, against a bar of 3.5% and 19% for predicting no change", "least_change_taken_as_resolved": "7%"}, "dielectric constant κ": {"bar": "missed, with an error in a change of 37% (45% among films), against a bar of 15% and 90% for predicting no change", "least_change_taken_as_resolved": "57%"}, "Tauc gap": {"bar": "missed, with an error in a change of 23%, against a bar of 9% and 39% for predicting no change", "least_change_taken_as_resolved": "26%"}, "mean bond length": {"bar": "missed, with an error in a change of 2.7% among films, against a bar of 2% and 22% for predicting no change", "least_change_taken_as_resolved": "4%"}, "mean coordination number": {"bar": "missed, with an error in a change of 13% (15% among films), against a bar of 10% and 69% for predicting no change", "least_change_taken_as_resolved": "17%"}}}, "density_g_per_cm3": {"mean": 6.283, "standard_error": 0.055, "cells": 6}, "youngs_modulus_gpa": {"mean": 137.633, "standard_error": 7.526, "cells": 6}, "refractive_index": {"mean": 2.281, "standard_error": 0.014, "cells": 4}, "static_dielectric_constant": {"mean": 24.938, "standard_error": 1.197, "cells": 4}, "tauc_gap_ev": {"mean": 4.118, "standard_error": 0.025, "cells": 4}, "mean_coordination": {"mean": 6.1, "standard_error": 0.054, "cells": 6}, "mean_bond_length_angstrom": {"mean": 2.032, "standard_error": 0.005, "cells": 6}, "formation_energy_ev_per_atom": {"mean": -3.489, "standard_error": 0.004, "cells": 6}, "reuss_lower_bound_on_youngs_modulus_gpa": 124.826, "neighbours": {"Hf": {"O": {"number": 6.622, "median_distance_angstrom": 2.12}}, "O": {"Hf": {"number": 1.225, "median_distance_angstrom": 2.12}, "Ti": {"number": 1.522, "median_distance_angstrom": 1.938}, "Zr": {"number": 0.302, "median_distance_angstrom": 2.153}}, "Ti": {"O": {"number": 5.639, "median_distance_angstrom": 1.938}}, "Zr": {"O": {"number": 6.722, "median_distance_angstrom": 2.153}}}, "spectrum": {"note": "Near and below the gap it includes the defect states that so fast a quench leaves.", "photon_energy_ev": [3.1, 3.6, 4.1, 4.6, 5.1, 5.6, 6.1, 6.6, 7.1], "epsilon_2": [0.0, 0.0, 0.049, 0.653, 2.358, 4.182, 5.019, 5.087, 5.202]}, "notes_on_the_results": {"remarks": ["HSE06's highest filled and lowest empty levels at Γ, which may be a defect's, lie 3.74, 4.12, 4.11, 3.72 eV apart in the cells. It puts the six levels on each side of the gap 1.20 eV further apart, on average, than r²SCAN does.", "Tauc's line is fitted to the cells' mean r²SCAN spectrum of independent electrons, raised by that much, where α is 30,000 to 200,000 cm⁻¹. α first reaches 10,000 cm⁻¹ at 4.30 eV and 100,000 cm⁻¹ at 4.80 eV.", "The cells' own indices are 2.247, 2.272, 2.295, 2.311, and those cells' mean density is 6.290 g/cm³."]}, "run_times": ["melt and quench on the learned potential PET-MAD-S 1.6 (with VASP's single points, to correct its pressure), 6 runs (99 to 102 atoms): 3,931 to 5,032 s each on 4 vCPUs (AMD EPYC, Intel Xeon).", "r²SCAN+rVV10 relaxation in VASP, 6 runs (99 to 102 atoms): 223 to 1,346 s each on 16 vCPUs (AMD EPYC, Intel Xeon).", "r²SCAN response to a field in VASP, 4 runs (99 to 102 atoms): 958 to 1,740 s each on 16 vCPUs (AMD EPYC, Intel Xeon).", "r²SCAN+rVV10 force constants in VASP, 4 runs (99 to 102 atoms): 817 to 1,574 s each on 16 vCPUs (AMD EPYC, Intel Xeon).", "r²SCAN+rVV10 elastic constants in VASP, 6 runs (99 to 102 atoms): 675 to 1,410 s each on 16 vCPUs (AMD EPYC, Intel Xeon).", "HSE06 levels in VASP, 4 runs (99 to 102 atoms): 178 to 280 s each on 16 vCPUs (AMD EPYC, Intel Xeon).", "r²SCAN optical spectrum in VASP, 4 runs (99 to 102 atoms): 627 to 855 s each on 16 vCPUs (AMD EPYC, Intel Xeon)."]}